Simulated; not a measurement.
{"title": "CH₃* → CH₂* + H*, at two bonded surface atoms (Ga–CH₃ and As–H) on GaAs(110)", "sort": "decomposition of an adsorbed fragment", "process": "epitaxy on GaAs from the vapour, or its doping, pretreatment or contamination", "equation": "CH₃* → CH₂* + H*", "surface": "GaAs(110): unreconstructed, and the face of cleavage rather than the usual one of growth. It is clean but for the reacting site. The site is two bonded surface atoms (Ga and As), of which the first bears CH₃ and the second H. In the equation, * marks a group on the surface.", "series": [{"series": "decomposition of an adsorbed fragment, as the reaction changes (crystal: GaAs; face: (110); cover of the other sites: none; site: two bonded surface atoms; other atom's group: H)", "what_changes": "the reaction", "here": "CH₃* → CH₂* + H*, at two bonded surface atoms (Ga–CH₃ and As–H)"}, {"series": "decomposition of an adsorbed fragment, as the crystal changes (reaction: CH₃* → CH₂* + H*; face: (110); cover of the other sites: none; site: two bonded surface atoms; other atom's group: H)", "what_changes": "the crystal", "here": "GaAs, at two bonded surface atoms (Ga–CH₃ and As–H)"}], "method": {"slab": "The slab has 5 atomic layers, and was built at the bulk's r²SCAN+rVV10 lattice constants. Its lowest layer is held, as is the underside's ending of H. The top's reconstruction and cover were chosen, and weren't tested against others. For this record DFT relaxed all but the 24 held atoms of the slab's 77 (Ga₃₀As₃₀CH₁₆), in a periodic cell of 11.98 by 11.30 Å at 90° (1.35 nm²) that is 25 Å high.", "dft": "Plane-wave PAW DFT in our DFT code, with a cutoff of 510 eV (around which the plane waves fade out), a 2×2 mesh of k-points shifted from Γ by 0.5 and 0.5 of a step, Gaussian smearing of 0.02 eV and a dipole correction. Structures were converged on r²SCAN+rVV10's own forces, to 0.03 eV/Å unless a doubt says otherwise, by our optimiser, in which a learned potential only chooses the next point. Each energy is then a single point with a search for lower electronic states, magnetic ones included. The values in HSE06-D3(BJ), rev-vdW-DF2 and RPBE are such single points on r²SCAN+rVV10's structures, and not those methods' own minima or saddles. RPBE has no dispersion term, so can put a state that dispersion binds, as it does a large adsorbed molecule, far too high.", "search": "Paths were searched with the potential PET-MAD (PET-MAD-S 1.6, learned from r²SCAN without spin), with D3(BJ) added. From 17 choices of reacting atoms it relaxed 99 poses with the bonds half made, tried to climb from 17 of them to saddles, and drove the bonds from 10 other starts, and found 13 paths, repeats included. The choices were of these sorts: the group's H moves to a surface As atom that is bonded to its site, and its C atom bonds to a surface As atom that is bonded to its site; the group's H moves to a surface As atom that is bonded to its site, and its C atom bonds to a surface Ga atom that is two bonds from its site; the group's H moves to a surface As atom that is bonded to its site, and its C atom bonds to a surface As atom that is three or more bonds from its site; the group's H moves to a surface Ga atom that is two bonds from its site, and its C atom bonds to a surface As atom that is bonded to its site; the group's H moves to a surface Ga atom that is two bonds from its site, and its C atom bonds to a surface Ga atom that is two bonds from its site; the group's H moves to a surface Ga atom that is two bonds from its site, and its C atom bonds to a surface As atom that is three or more bonds from its site; the group's H moves to a surface As atom that is three or more bonds from its site, and its C atom bonds to a surface As atom that is bonded to its site; the group's H moves to a surface As atom that is three or more bonds from its site, and its C atom bonds to a surface Ga atom that is two bonds from its site. 3 of the lowest paths were then tried in DFT. The record gives one that runs downhill from the gas if there is one, and otherwise the lowest, preferring those without side reactions. Each saddle has a negative curvature in DFT, and was followed down on both sides. A lower path, or another reaction altogether, may exist.", "zero_point_terms": "They are harmonic, from the vibrations of 13 atoms at and around the reacting bonds, with all the others held. Each is for r²SCAN+rVV10's own states, and needn't suit a method whose value is between others.", "warnings": "The optimiser's points go through the program's interface for dynamics, which can warn of a trajectory's energy whenever the search jumps to an unrelated structure. A real change of electronic state at a given structure shows against its single point, and is then listed as a doubt."}, "known_errors": ["This sort of step missed our check against measurements. Against a barrier that we estimated from the measured lifetime of SiH₃ on Si(001) and an assumed prefactor, with zero-point terms added and the lowest of our mechanisms, r²SCAN+rVV10 was 0.34 eV too low (36% of its size). On the same structures the error was 0.34 eV (37%) in HSE06-D3(BJ), 0.53 eV (56%) in rev-vdW-DF2, 0.40 eV (43%) in RPBE.", "In 94 random steps of this kind, a second search with two to four times the tries found a path more than 0.1 eV lower, or one with no barrier, in 6, where barriers averaged 1.0 eV. Six slower ones hadn't ended, and neither search can find a mechanism that wasn't among its routes.", "On our structures, mostly of non-metals, VASP's single points repeated 133 of r²SCAN+rVV10's barriers to 0.008 eV on average (1% of their mean size), and 159 reaction energies to 0.012 eV (1%). A finer k-mesh moved such values by under 0.01 eV on average (under 1%), and by 0.17 eV at most.", "Energies are electronic ones, extrapolated to no smearing, with no zero-point, thermal or entropy terms and no spin–orbit coupling. They hold for this slab and coverage, and the slab's size wasn't varied for this case."], "reacting_bonds": {"site_and_mechanism": "the group's H moves to a surface Ga atom that is two bonds from its site, and its C atom bonds to a surface As atom that is bonded to its site", "bonds_to_form": ["H75–Ga4", "C74–As2"], "bonds_to_break": ["C74–H75"], "bonds_free_to_break_or_stay": ["Ga5–As2"]}, "outcome": "One saddle was found on the path.", "values": [{"quantity": "barrier", "definition": "The energy of the saddle less that of the surface before the step.", "eV": {"r²SCAN+rVV10": 3.23, "HSE06-D3(BJ)": 3.4, "rev-vdW-DF2": 3.06, "RPBE": 3.2}, "agreement": "The slab's 3 methods with dispersion span 0.34 eV, or 11% of r²SCAN+rVV10's value.", "zero_point_term_to_add_eV": {"r²SCAN+rVV10": -0.19}}, {"quantity": "reverse barrier", "definition": "The energy of the saddle less that of the path's end.", "eV": {"r²SCAN+rVV10": 1.96, "HSE06-D3(BJ)": 2.09, "rev-vdW-DF2": 1.75, "RPBE": 1.79}, "agreement": "The slab's 3 methods with dispersion span 0.34 eV, or 17% of r²SCAN+rVV10's value.", "zero_point_term_to_add_eV": {"r²SCAN+rVV10": -0.12}}, {"quantity": "reaction energy", "definition": "The energy of the path's end less that of the surface before the step. It's negative where the step releases energy. The product is the minimum in which this path ends, and may not be the lowest.", "eV": {"r²SCAN+rVV10": 1.27, "HSE06-D3(BJ)": 1.31, "rev-vdW-DF2": 1.31, "RPBE": 1.41}, "agreement": "The slab's 3 methods with dispersion agree on the sign, and span 0.04 eV, or 3% of r²SCAN+rVV10's value. RPBE, without dispersion, has the same sign as r²SCAN+rVV10.", "zero_point_term_to_add_eV": {"r²SCAN+rVV10": -0.07}}], "rate_constants": {"about": "log₁₀ of rates in s⁻¹ over one saddle at one site, by harmonic transition-state theory. Each takes its method's energies, and r²SCAN+rVV10's quantum vibrations of the atoms that the zero-point terms cover, with those under 50 cm⁻¹ raised to that. The spread is that of the methods with dispersion. It isn't the whole error, since tunnelling, other paths, anharmonic motion and the other atoms' entropy are left out. None is given where a barrier is too low for the theory, or from a molecule that the method binds by under 3kT. They haven't been checked against measurements, and aren't rates of growth or etching.", "tables": [{"of": "From the surface before the step over the saddle.", "rates": [{"celsius": 400, "log10_per_second": {"r²SCAN+rVV10": -10.2, "HSE06-D3(BJ)": -11.5, "rev-vdW-DF2": -8.9, "RPBE": -10.0}, "spread_in_decades": 2.6}, {"celsius": 550, "log10_per_second": {"r²SCAN+rVV10": -6.0, "HSE06-D3(BJ)": -7.0, "rev-vdW-DF2": -4.9, "RPBE": -5.8}, "spread_in_decades": 2.1}, {"celsius": 700, "log10_per_second": {"r²SCAN+rVV10": -3.0, "HSE06-D3(BJ)": -3.9, "rev-vdW-DF2": -2.1, "RPBE": -2.9}, "spread_in_decades": 1.8}]}, {"of": "Backwards from the path's end over the saddle.", "rates": [{"celsius": 400, "log10_per_second": {"r²SCAN+rVV10": -0.5, "HSE06-D3(BJ)": -1.4, "rev-vdW-DF2": 1.1, "RPBE": 0.8}, "spread_in_decades": 2.5}, {"celsius": 550, "log10_per_second": {"r²SCAN+rVV10": 2.1, "HSE06-D3(BJ)": 1.3, "rev-vdW-DF2": 3.4, "RPBE": 3.2}, "spread_in_decades": 2.1}, {"celsius": 700, "log10_per_second": {"r²SCAN+rVV10": 3.9, "HSE06-D3(BJ)": 3.3, "rev-vdW-DF2": 5.0, "RPBE": 4.8}, "spread_in_decades": 1.7}]}]}, "notes": ["A separate search over sites and conformers found no product of this equation alone that lies more than 0.05 eV below this path's."], "states": {"about": "All of these are r²SCAN+rVV10's, unless a key names another method. An atom's number is its place in the cell, and a bonded neighbour is any atom within about 1.3 times the sum of the covalent radii, which at a saddle can be a mere contact. Energies count from the surface before the step, with any arriving gas far away. An imaginary wavenumber is from DFT's curvature along a direction that the optimiser's model gave, so its size is a lower limit. Stiff vibrations are the harmonic ones above 1300 cm⁻¹, of the atoms around the reacting bonds alone. A slab's gap and edges are those of the whole thin slab at its k-points, surface states and underside included, so they aren't the material's own. Those points omit Γ, so they can overstate even the slab's gap, and serve only to compare states. The dipole is the whole cell's, and is positive where its positive end is on top.", "in_order": [{"state": "the surface before the step", "is": "a minimum", "energy_eV": 0.0, "lengths_Å": {"H75–Ga4": 4.44, "C74–As2": 3.62, "C74–H75": 1.09, "Ga5–As2": 2.56}, "stiff_vibrations_per_cm": [1444, 1448, 2184, 3024, 3112, 3119], "bonded_neighbours_Å": {"As2": "H73 1.51, Ga4 2.43, Ga14 2.46, Ga5 2.56", "Ga4": "As1 2.37, As16 2.39, As2 2.43", "Ga5": "C74 1.97, As3 2.45, As17 2.48, As2 2.56", "C74": "H75 1.09, H77 1.09, H76 1.09, Ga5 1.97", "H75": "C74 1.09"}, "bader_charges_e": {"As2": -0.3, "Ga4": 0.69, "Ga5": 0.94, "C74": -0.4, "H75": 0.01}, "gap_eV": {"r²SCAN+rVV10": 1.79, "HSE06-D3(BJ)": 2.18}, "band_edges_from_the_vacuum_eV": {"r²SCAN+rVV10": {"highest_filled": -5.36, "lowest_empty": -3.57}, "HSE06-D3(BJ)": {"highest_filled": -5.55, "lowest_empty": -3.36}}, "dipole_e_Å": -0.03}, {"state": "the path's start", "is": "a minimum", "energy_eV": 0.0, "lengths_Å": {"H75–Ga4": 4.43, "C74–As2": 3.63, "C74–H75": 1.09, "Ga5–As2": 2.56}}, {"state": "the saddle", "is": "a saddle", "energy_eV": 3.23, "lengths_Å": {"H75–Ga4": 1.64, "C74–As2": 2.97, "C74–H75": 2.11, "Ga5–As2": 2.51}, "angles_deg": {"C74–H75–Ga4": 127, "H75–C74–As2": 67, "Ga5–As2–C74": 41}, "imaginary_wavenumber_per_cm": 793, "stiff_vibrations_per_cm": [1367, 1513, 2181, 3066, 3178], "bonded_neighbours_Å": {"As2": "H73 1.51, Ga14 2.39, Ga4 2.49, Ga5 2.51", "Ga4": "H75 1.64, As16 2.45, As1 2.47, As2 2.49", "Ga5": "C74 1.97, As17 2.43, As3 2.47, As2 2.51", "C74": "H77 1.09, H76 1.09, Ga5 1.97", "H75": "Ga4 1.64"}, "bader_charges_e": {"As2": -0.24, "Ga4": 0.82, "Ga5": 0.87, "C74": -0.38, "H75": -0.31}, "gap_eV": {"r²SCAN+rVV10": 0.47, "HSE06-D3(BJ)": 0.88}, "dipole_e_Å": 0.11}, {"state": "the path's end", "is": "a minimum", "energy_eV": 1.27, "lengths_Å": {"H75–Ga4": 1.56, "C74–As2": 1.98, "C74–H75": 3.31, "Ga5–As2": 3.09}, "stiff_vibrations_per_cm": [1389, 1926, 2186, 3069, 3152], "bonded_neighbours_Å": {"As2": "H73 1.51, C74 1.98, Ga4 2.48, Ga14 2.51, Ga5 3.09", "Ga4": "H75 1.56, As1 2.40, As16 2.46, As2 2.48", "Ga5": "C74 1.95, As3 2.36, As17 2.40, As2 3.09", "C74": "H76 1.09, H77 1.09, Ga5 1.95, As2 1.98", "H75": "Ga4 1.56"}, "bader_charges_e": {"As2": 0.21, "Ga4": 0.85, "Ga5": 0.89, "C74": -0.68, "H75": -0.36}, "gap_eV": {"r²SCAN+rVV10": 1.89, "HSE06-D3(BJ)": 2.28}, "dipole_e_Å": -0.01}]}, "structures": {"about": "Positions in Å of the reacting groups and the atoms that hold them, with the vacuum along +z. The slab is periodic in its plane, so two bonded atoms may be printed a cell apart. The minima and saddles are r²SCAN+rVV10's.", "the path's start": "As1 -0.03 1.12 15.51; As2 4.04 1.43 15.13; As3 7.99 1.11 15.51; Ga4 1.84 2.40 14.80; Ga5 6.20 2.78 15.41; Ga14 4.00 -0.10 13.20; As16 1.99 4.20 13.23; As17 6.00 4.11 13.33; H73 3.81 0.45 16.26; C74 5.99 3.78 17.09; H75 5.08 4.38 17.08; H76 5.95 3.08 17.92; H77 6.84 4.45 17.23", "the saddle": "As1 0.00 1.23 15.57; As2 3.96 1.23 14.94; As3 7.91 1.20 15.55; Ga4 1.96 2.68 15.24; Ga5 5.97 2.70 15.20; Ga14 4.03 -0.26 13.07; As16 2.01 4.16 13.29; As17 5.97 4.16 13.26; H73 4.02 0.38 16.19; C74 4.91 3.44 16.68; H75 2.81 3.43 16.43; H76 4.75 2.88 17.61; H77 4.56 4.47 16.74", "the path's end": "As1 -0.13 1.10 15.50; As2 3.57 1.29 15.34; As3 8.02 1.07 15.46; Ga4 1.58 2.78 15.34; Ga5 6.32 2.66 15.05; Ga14 4.03 -0.07 13.27; As16 1.96 4.11 13.30; As17 6.00 4.17 13.22; H73 3.36 0.16 16.31; C74 4.85 2.43 16.31; H75 1.80 3.68 16.58; H76 5.18 1.90 17.20; H77 4.30 3.33 16.57"}, "run_times": ["relaxations with the learned potential PET-MAD and D3(BJ) (77 atoms): 30 s on 8 vCPUs (AMD EPYC).", "search for the step's paths with the learned potential PET-MAD and D3(BJ) (77 atoms): 1,511 s on 16 vCPUs (Intel Xeon).", "r²SCAN+rVV10 relaxation in our DFT code, with the learned potential PET-MAD choosing the steps, 3 runs (77 atoms): 45 to 187 s each on 16 vCPUs (AMD EPYC, Intel Xeon).", "r²SCAN+rVV10 single point in our DFT code, with a search for lower electronic states, 6 runs (77 atoms): 102 to 590 s each on 16 vCPUs (AMD EPYC, AMD EPYC 9755, Intel Xeon).", "r²SCAN+rVV10 search for saddles and their ends in our DFT code, with the learned potential PET-MAD choosing the steps (77 atoms): 1,503 s on 16 vCPUs (Intel Xeon).", "rev-vdW-DF2 single point in our DFT code, with a search for lower electronic states (77 atoms): 73 s on 16 vCPUs (AMD EPYC).", "RPBE single point in our DFT code, with a search for lower electronic states (77 atoms): 69 s on 16 vCPUs (AMD EPYC).", "HSE06-D3(BJ) single point in our DFT code, with a search for lower electronic states (77 atoms): 30 s on one H200.", "rev-vdW-DF2 single points on 2 structures in our DFT code, with a search for lower electronic states (77 atoms): 277 s on 16 vCPUs (Intel Xeon).", "RPBE single points on 2 structures in our DFT code, with a search for lower electronic states (77 atoms): 223 s on 16 vCPUs (AMD EPYC).", "HSE06-D3(BJ) single points on 2 structures in our DFT code, with a search for lower electronic states (77 atoms): 2,067 s on 16 vCPUs (Intel Xeon).", "r²SCAN+rVV10 force constants by finite differences in our DFT code, 3 runs (77 atoms): 958 to 1,927 s each on 16 vCPUs (AMD EPYC, Intel Xeon).", "search for the lowest product with the learned potential PET-MAD and D3(BJ) (77 atoms): 351 s on 16 vCPUs (AMD EPYC)."]}